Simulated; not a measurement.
{"formula": "Ti2MoPd", "space_group": "Fm-3m", "property": "Bader charges", "method": {"name": "r²SCAN, with Bader's analysis of the density", "program": "our DFT code", "known_error": "In our tests on over 100 crystals, our DFT code's and VASP's mean charges of an element differed by 0.01 e in the median, and by about 0.3 e at most, in perchlorates, where our DFT code's match a calculation with all the electrons."}, "notes": ["A Bader charge is not an oxidation state: in a salt it's usually smaller, and in an alloy it also counts how the atoms share the space.", "Our own script averages the atoms' charges, and gives any maximum of the density on a bond between two like atoms of a non-metal or metalloid to those atoms.", "Electrons between the atoms, as in an electride, count as an atom's unless the density has a maximum there."], "values": {"mean_charges_e": {"Ti": 1.29, "Mo": -0.96, "Pd": -1.62}, "mean_basin_volumes_Å3": {"Ti": 10.1, "Mo": 20.5, "Pd": 20.7}}, "structure": {"cell": {"a": 6.265}, "sites": [["Ti", "8c", 0.25, 0.25, 0.25], ["Mo", "4a", 0, 0, 0], ["Pd", "4b", 0.5, 0.5, 0.5]], "relaxed_in": "r²SCAN", "starting_structure": "a calculated one from the Open Quantum Materials Database"}, "ground_state": {"method": "r²SCAN", "program": "our DFT code", "energy_above_hull_meV_per_atom": 33, "magnetic_order": "none"}, "notes_on_the_results": {"notes": ["The remaining notes are on the crystal's structure and ground state.", "The crystal lies 33 meV per atom above another structure of this formula, one from OQMD in space group P4/mmm."]}, "run_times": {"this_property": ["Our DFT code, r²SCAN single point with Bader charges (4 atoms, 15×15×15 k-mesh): 5 s on 4 vCPUs (AMD EPYC)."]}}